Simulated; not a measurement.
{"formula": "K3NaRu2O8", "space_group": "C2/c", "property": "magnetic ground state among collinear orders", "method": {"name": "r²SCAN", "program": "dft", "known_error": "On insulators without a U in our tests, it told rightly whether a magnet has a net moment or is an antiferromagnet in 124 of 135, missed measured ordered moments by 0.4 μB on average, and gave an order to 9 of 22 that really have none. Its competing phases and elements may have used one too. Put on one zero, their energies agreed within 0.13 meV per atom in nine of ten, but about one magnetic run in fifty ended in another state."}, "notes": ["The moments are spins alone, and a site's is that within a sphere whose radius is about 0.4 of its atom's shortest bond. That holds only a third to three quarters of a 4d or 5d ion's spin.", "A label such as O1 counts that element's sites, in the structure's order."], "caution": "Some of these results are doubtful; see the notes after them.", "structure": {"cell": {"a": 10.244, "b": 5.958, "c": 15.145, "beta": 91.42}, "sites": [["K", "4e", 0, 0.0672, 0.25], ["K", "8f", 0.1706, 0.4705, 0.9188], ["Na", "4a", 0, 0, 0], ["Ru", "8f", 0.1648, 0.4749, 0.6427], ["O", "8f", 0.0677, 0.2336, 0.6234], ["O", "8f", 0.0836, 0.305, 0.0824], ["O", "8f", 0.1818, 0.4316, 0.2521], ["O", "8f", 0.1851, 0.0481, 0.4128]], "relaxed_in": "r²SCAN", "starting_structure": "a calculated one from the Materials Project"}, "values": {"magnetic_order": "antiferromagnetic", "kind_of_order_is_decided_in_this_method": true, "net_moment_μB_per_formula_unit": 0.0, "site_moments_μB": {"Ru": [0.79, -0.79], "O1": [0.16, -0.16], "O2": [0.2, -0.2], "O3": [0.16, -0.16], "O4": [0.17, -0.17]}, "list_of_orders": [{"order": "the ground state's order (spins opposed in all of the Ru–Ru pairs at 4.71 Å, none at 4.74 Å, half at 5.42 Å and all at 5.73 Å)", "energy_meV_per_magnetic_atom": -7.0}, {"order": "spins opposed in none of the Ru–Ru pairs at 4.71 Å, all at 4.74 Å, half at 5.42 Å and all at 5.73 Å", "energy_meV_per_magnetic_atom": -6.7}, {"order": "spins opposed in half of the Ru–Ru pairs at 4.71 Å, none at 4.74 Å, 1/4 at 5.42 Å and all at 5.73 Å", "energy_meV_per_magnetic_atom": -6.4}, {"order": "spins opposed in all of the Ru–Ru pairs at 4.71 Å, all at 4.74 Å, all at 5.42 Å and all at 5.73 Å", "energy_meV_per_magnetic_atom": -5.1}, {"order": "parallel spins", "energy_meV_per_magnetic_atom": 0}]}, "ground_state": {"method": "r²SCAN", "program": "dft", "energy_above_hull_meV_per_atom": 21}, "notes_on_the_results": {"notes": ["By their coarse meshes of k-points, the list's energies can be several meV off.", "Spins are opposed in all of the Ru–Ru pairs at 4.71 Å and in none at 4.74 Å. The spins form alternating (102) layers, 3.0 Å apart.", "This is the lowest state found from 11 collinear starts. The list's distances and energies, per Ru, are from rougher runs with fewer k-points, on the structure relaxed from parallel spins. With the full k-points, and relaxed only where that promised a gain, this state lies 7.0 meV per Ru below parallel spins. Relaxing this order promised next to no gain, so its structure is the one to which the parallel start relaxed. The list leaves out further states, from −4.6 up.", "Without a U, the gap in r²SCAN of a compound with moments on an open d shell can be several times too narrow.", "The ground state leaves out spin–orbit coupling, which is strong on Ru, and can change or remove the moments, and with them the order and any gap."]}}